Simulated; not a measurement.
{"material": "amorphous B₅₈Si₂₅H₉C₈ at 1.872 g/cm³", "nominal_atomic_percent": {"B": 58.0, "C": 8.0, "H": 9.0, "Si": 25.0}, "how_its_cells_were_made": "Learned potentials (NEPs) cooled 6 melts of about 106 atoms (starting temperature 2300 to 2800 K) at 4.9 to 6.2 K/ps, at the stated density. Of several coolings of each, the amorphous one of lowest energy was annealed by the learned potential PET-MAD. The amorphous ones were 6 from NEP89. VASP, in r²SCAN+rVV10 without spin, then relaxed each glass's atoms at 0 K. Springs hindered gas molecules from forming while it was hot. The density is an input. So fast a quench leaves far more dangling bonds than a real film has, and the composition may really crystallise or unmix.", "cell": "Number 6 of 6. One cell's values scatter about the glass's.", "atoms_in_the_cell": {"B": 61, "C": 9, "H": 9, "Si": 26}, "structure": {"method": "A learned potential's quench, last relaxed in r²SCAN+rVV10 by our DFT code.", "cubic_cell_side_angstrom": 11.015, "positions_angstrom": {"B": [[7.45, 10.68, 2.97], [0.11, 5.79, 8.02], [8.5, 9.2, 2.98], [1.9, 5.36, 5.64], [6.84, 1.45, 4.96], [6.56, 1.78, 7.58], [2.97, 6.69, 9.64], [0.29, 0.04, 1.91], [10.88, 9.92, 10.22], [6.72, 10.81, 1.33], [6.81, 3.39, 6.9], [3.5, 10.91, 9.92], [0.69, 0.06, 7.79], [2.89, 10.65, 3.64], [4.47, 1.99, 3.26], [4.69, 1.4, 7.52], [7.44, 7.77, 2.61], [5.64, 9.41, 1.08], [1.71, 4.99, 7.5], [7.22, 1.47, 10.2], [2.75, 2.51, 3.53], [4.57, 0.15, 3.4], [4.06, 2.74, 8.68], [10.2, 10.42, 8.58], [2.57, 8.12, 10.46], [1.3, 8.06, 6.37], [8.39, 10.21, 1.5], [2.34, 0.17, 5.21], [0.29, 5.34, 6.32], [2.14, 1.94, 5.28], [3.99, 1.11, 9.03], [0.37, 7.59, 8.31], [6.66, 7.95, 1.0], [6.85, 9.09, 3.67], [5.69, 8.39, 2.52], [10.2, 8.66, 9.13], [10.19, 10.54, 0.73], [5.35, 3.04, 7.62], [2.55, 7.05, 5.39], [10.87, 7.02, 6.74], [3.12, 7.77, 6.88], [7.25, 9.5, 0.27], [3.74, 1.21, 5.97], [5.1, 1.22, 4.74], [9.02, 1.56, 8.14], [10.42, 0.54, 10.32], [4.04, 10.71, 5.04], [10.86, 2.51, 2.4], [0.81, 6.7, 5.28], [1.76, 1.06, 3.76], [2.18, 7.91, 8.57], [5.76, 10.19, 2.69], [8.38, 8.48, 1.26], [0.59, 1.96, 6.34], [10.55, 1.16, 8.76], [3.23, 6.48, 8.09], [3.2, 1.02, 2.64], [6.79, 1.38, 0.71], [3.3, 5.84, 6.55], [3.89, 2.63, 4.89], [1.5, 6.3, 8.8]], "C": [[8.94, 1.97, 6.63], [0.27, 1.12, 3.03], [7.59, 1.31, 8.79], [10.07, 1.83, 5.82], [0.81, 1.7, 7.88], [8.96, 9.45, 8.28], [9.48, 2.69, 1.67], [7.85, 1.07, 3.73], [7.47, 2.04, 6.24]], "H": [[7.47, 4.36, 7.15], [2.07, 4.54, 4.81], [10.54, 4.53, 5.9], [9.43, 3.56, 1.0], [6.39, 6.99, 0.34], [7.67, 6.68, 3.07], [10.27, 5.18, 8.59], [9.66, 7.36, 6.48], [0.24, 6.84, 4.24]], "Si": [[7.41, 10.18, 9.26], [1.95, 2.94, 0.01], [3.96, 7.17, 3.51], [5.51, 6.15, 4.95], [3.81, 9.48, 0.26], [1.79, 9.98, 9.26], [4.33, 3.31, 10.7], [3.23, 5.33, 0.02], [9.87, 9.66, 4.63], [7.75, 2.48, 2.47], [6.54, 8.29, 5.55], [1.99, 3.08, 8.52], [5.59, 2.81, 1.71], [9.71, 0.94, 4.25], [10.11, 8.26, 0.21], [8.99, 1.2, 0.62], [8.67, 8.88, 6.52], [4.74, 4.19, 5.93], [1.55, 3.69, 2.36], [2.37, 5.95, 2.09], [1.95, 9.74, 2.06], [4.52, 9.22, 6.43], [0.89, 10.01, 6.02], [2.73, 0.73, 0.69], [1.27, 7.75, 0.96], [5.1, 10.47, 8.39]]}}, "density": {"method": "It's an input.", "g_per_cm3": 1.87}, "pressure": {"method": "The static pressure at that density, in r²SCAN+rVV10 by our DFT code.", "known_error": "It was within 1.5 GPa of VASP's in 19 films. It depends on the quench, and isn't a prediction of a deposited film's stress.", "gpa": -5.9}, "thermal_conductivity": {"method": "Calculated by the harmonic theory of Allen and Feldman, in r²SCAN+rVV10 without spin, by our plane-wave PAW DFT code. That relaxed the cell's atoms again at its volume, to 0.003 eV/Å, and found its force constants by perturbation theory, at 500 eV and the k-point (¼, ¼, ¼). They were interpolated to 4×4×4 wavevectors. The long-ranged forces of the Born charges are left out in this cell, where the filled and empty levels at that k-point, which may be a defect's, lie within 0.5 eV, and the levels there are smeared by 0.05 eV. A mode's diffusivity sums its couplings to the others by the heat flux, and we gave that sum's delta function a Gaussian's standard deviation of 1.8 meV, which is four spacings of the lower half of the modes. The modes have Bose–Einstein statistics, and the structure is frozen at every temperature. Anharmonicity, the long free paths of sound waves, any electrons' heat and a film's interfaces are left out.", "known_error": "It failed its check, and can read far too low. For 17 films of silicon nitride, silicon and carbon at room temperature, it gave a median 0.7 of the measured value, and 0.4 to 1.0 for eight in ten. It told them apart no better than one constant does. Hydrogenated silicon came out at a third of the measured value, and a bulk diamond-like carbon at under a tenth. Three carbon films read 0.8 to 1.5 at room temperature, and 0.4 to 0.9 at 100 K.", "cautions": ["Some of these results are doubtful; see the notes after them."], "at_300_k_w_per_m_k": 0.643, "along_x_y_and_z_at_300_k_w_per_m_k": [0.769, 0.447, 0.713], "by_temperature_w_per_m_k": {"100 K": 0.309, "150 K": 0.443, "200 K": 0.535, "250 K": 0.598, "300 K": 0.643, "400 K": 0.699, "500 K": 0.73, "600 K": 0.749}, "notes_on_the_results": {"cautions": ["In this cell, halving or doubling the Gaussian changes the value at 100 K by 19%."]}}, "run_times": ["r²SCAN+rVV10 relaxation, perturbation theory and Allen–Feldman sums in our DFT code (105 atoms): 330 s on 16 vCPUs (AMD EPYC)."]}